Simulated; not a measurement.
{"formula": "Rb5RuO4F2", "space_group": "Amm2", "property": "effective masses", "method": {"name": "r²SCAN without spin–orbit coupling or phonons, as the bare bands' conductivity masses, averaged over each edge's carriers at 300 K", "program": "The DFT code and BoltzTraP2 26.3.1"}, "notes": ["A carrier's mass is the harmonic mean over directions.", "The distance to the next band is the least at one k-point, among the states within 0.1 eV of the edge.", "The moments are held in their order, which a real crystal may have lost at 300 K. Another order, even of nearly the same energy, can halve or double a heavy mass.", "Values are capped at 50 mₑ. A heavier mass is only rough, and the interpolation's noise can make it far too light.", "The remaining notes are on the crystal's structure and ground state.", "r²SCAN can choose the wrong magnetic order, or give one to a crystal that really has none."], "caution": "Some of these results are doubtful; see the notes after them.", "structure": {"cell": {"a": 8.058, "b": 9.935, "c": 6.645}, "sites": [["Rb", "2a", 0, 0, 0], ["Rb", "8f", 0.2628, 0.1871, 0.4815], ["Ru", "2b", 0.5, 0, 0.982], ["O", "4c", 0.3192, 0, 0.1491], ["O", "4e", 0.5, 0.142, 0.8055], ["F", "4d", 0, 0.2204, 0.7419]], "relaxed_in": "r²SCAN", "starting_structure": "a calculated one from the Alexandria database"}, "values": {"electron_mass_mₑ": 18, "electron_masses_by_direction_mₑ": {"along c": 7.0, "along a": 47, "along b": "over 50"}, "electron_density_of_states_mass_mₑ": 10, "effective_density_of_conduction_states_at_300_K_per_cm3": 8.1e+20, "distance_to_the_next_conduction_band_of_its_spin_eV": 0.48, "hole_mass_mₑ": 20, "hole_masses_by_direction_mₑ": {"along c": 7.1, "along b": "over 50", "along a": "over 50"}, "hole_density_of_states_mass_mₑ": 11, "effective_density_of_valence_states_at_300_K_per_cm3": 9.4e+20, "distance_to_the_next_valence_band_of_its_spin_eV": 0.29}, "ground_state": {"method": "r²SCAN", "program": "dft", "energy_above_hull_meV_per_atom": 49, "magnetic_order": "antiferromagnetic", "kind_of_order_is_decided_in_this_method": false}, "notes_on_the_results": {"notes": ["Electrons: 7.04 mₑ along c, 46.8 along a and 200 along b, with a harmonic mean of 17.8. Their density-of-states mass, with all bands and valleys, is 10.1 mₑ. At the edge's own wavevector, the next band of its spin lies 0.64 eV higher. Among the states within 0.1 eV of the edge, that vertical distance falls to about 0.48 eV.", "Holes: 7.06 mₑ along c, 160 along b and 200 along a, with a harmonic mean of 19.6. Their density-of-states mass, with all bands and valleys, is 11.2 mₑ. At the edge's own wavevector, the next band of its spin lies 0.29 eV lower. Among the states within 0.1 eV of the edge, that vertical distance is no smaller.", "The gap of these bands, 0.35 eV, is well under HSE06's, 1.80, so their edges may be other states than the real ones, or have other shapes.", "The magnetic cell is twice as large as the crystal's primitive cell. That folds the bands, so the next band can be the same one, brought from another wavevector.", "The remaining notes are on the crystal's structure and ground state.", "The magnetic order is undecided, since the lowest states are too close to rank with confidence.", "Without a U, the gap in r²SCAN of a compound with moments on an open d shell can be several times too narrow.", "The ground state leaves out spin–orbit coupling, which is strong on Ru, and can change or remove the moments, and with them the order and any gap."], "on_the_method": {"known_error": "We have no test on magnets or on bands as narrow as its electrons' and holes', whose masses depend strongly on the functional, and whose real carriers often hop as small polarons."}}, "run_times": {"this_property": ["r²SCAN single point with band energies, 4 runs (24 atoms, 72 k-points, spin-polarised): from 41 s (bands at 30 k-points) to 5.8 min (bands at 320 k-points) on 16 vCPUs (Intel Xeon), summing to 14 min.", "BoltzTraP2, band interpolation and Boltzmann transport (24 atoms, 6 bands, 126 irreducible k-points): 2 s on 4 vCPUs (AMD EPYC).", "Together these used 3.6 vCPU-hours."]}}